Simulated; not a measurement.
{"formula": "PtCuSn2", "space_group": "P-3m1", "property": "surface energy and work function", "of": {"face": "(1 0 -1 1)", "termination": "half a plane of Pt, with Sn at 1.23 Å beneath it as cut"}, "method": {"name": "r²SCAN on a slab", "program": "dft", "known_error": "In our r²SCAN tests, work functions were 0.2 eV too low on average and up to 0.7 (37 faces of 16 crystals), and five elements' mean surface energies within 21% of measurement; compounds' are untested."}, "notes": ["The surface stress is rough: in our test on one face of a metal, it went from 0.8 to 1.9 N/m with the mesh and the thickness.", "The cut leaves half of one plane on each side, and a face that ends in a whole plane can have very different values.", "The cut breaks 11.4 Pt–Sn (2.73 Å), 7.6 Cu–Sn (2.72 Å) and 3.8 Pt–Cu (2.63 Å) bonds per nm², for the two new faces together.", "The slab is bare and stoichiometric. A learned potential (PET-OMat) chose its cut and starting positions, from which r²SCAN relaxed it. A reconstruction may have been missed, and no other thickness was tried.", "The values leave out spin–orbit coupling."], "values": {"surface_energy_J_per_m2": 1.21, "work_function_eV": 4.6, "tensile_surface_stress_averaged_over_directions_N_per_m": 0.4, "outer_atoms_move_out_from_slab_middle_A": {"Pt": -0.34}}, "structure": {"cell": {"a": 4.139, "c": 5.259}, "sites": [["Pt", "1a", 0, 0, 0], ["Cu", "1b", 0, 0, 0.5], ["Sn", "2d", "1/3", "2/3", 0.2517]], "relaxed_in": "r²SCAN", "starting_structure": "a calculated one from the Open Quantum Materials Database", "slab": {"atoms": 40, "thickness_A": 14.8, "surface_cell": {"a": 6.69, "b": 8.28, "gamma": 108.0}}}, "ground_state": {"method": "r²SCAN", "program": "dft", "energy_above_hull_meV_per_atom": 7, "magnetic_order": "none"}, "notes_on_the_results": {"notes": ["Another cut of this face gives 1.23 J/m², as the mean of its two sides."]}, "run_times": {"this_property": ["The learned potential PET-OMat, first guess at the structure, which DFT may not use (4 atoms): 10 s on 4 vCPUs (AMD EPYC).", "The learned potential PET-OMat, screening and relaxations of candidate slabs, 3 runs (at most 112 atoms): from 31 s (1 face) to 2.4 min (12 faces) on 16 vCPUs (AMD EPYC), summing to 3.9 min.", "r²SCAN relaxation in a fixed cell, 5 runs (cell with vacuum): from 16 s (16 atoms, 63 k-points, 5 steps) to 3.2 min (40 atoms, 30 k-points, 5 steps) on 16 vCPUs, summing to 6.2 min.", "r²SCAN single point, 6 runs: from 13 s (8 atoms, 1,456 k-points) to 2.4 min (40 atoms, 63 k-points, cell with vacuum) on 16 vCPUs, summing to 6.4 min.", "r²SCAN single point, 4 runs: from 30 s (4 atoms, 2,548 k-points) to 3.2 min (4 atoms, 4,312 k-points) on 4 vCPUs (Intel Xeon), summing to 7.2 min.", "Together these used 4.9 vCPU-hours.", "These runs were for 5 cuts of its faces together."]}}